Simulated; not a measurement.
{"formula": "Mg8Ru", "space_group": "I4/mmm", "property": "plasma frequency and Fermi velocity", "method": {"name": "r²SCAN", "program": "The DFT code and BoltzTraP2 26.3.1", "known_error": "In our tests on 28 metals, its plasma frequencies missed the measured ones by 13% in the median and were mostly too high, most of all in the magnets Fe and FeSn, at 1.7 and 2.6 times the measured."}, "notes": ["BoltzTraP2 interpolated the bands from 2112 irreducible k-points. The sums over the Fermi surface are at 300 K, without spin–orbit coupling. The plasma frequency is Drude's, unscreened. All electrons are taken to have one mean free path λ, which isn't calculated. Correlations that make electrons heavier are left out."], "caution": "The crystal's structure or ground state is in some doubt; see the notes after the results.", "structure": {"cell": {"a": 10.185, "c": 3.505}, "sites": [["Mg", "8h", 0.3522, 0.3522, 0], ["Mg", "8i", 0.3293, 0, 0], ["Ru", "2a", 0, 0, 0]], "relaxed_in": "r²SCAN", "starting_structure": "a calculated one from the Alexandria database"}, "values": {"plasma_frequency_eV": 4.04, "rms_fermi_velocity_1e5_m_per_s": 6.65, "resistivity_times_mean_free_path_1e-16_ohm_m2": 21.4, "lowest_plasma_frequency_eV": 3.83, "highest_plasma_frequency_eV": 4.43, "resistivity_times_mean_free_path_along_best_axis_1e-16_ohm_m2": 19.0, "resistivity_times_mean_free_path_along_worst_axis_1e-16_ohm_m2": 22.8}, "ground_state": {"method": "r²SCAN", "program": "dft", "energy_above_hull_meV_per_atom": 47, "magnetic_order": "none"}, "notes_on_the_results": {"notes": ["The plasma frequency is 3.83 eV in the ab plane and 4.43 along c, with a root mean square of 4.04. On their own k-mesh, these sums have 0.28 states per eV and atom at the Fermi level.", "The resistivity times λ is 22.8 × 10⁻¹⁶ Ω m² in the ab plane and 19.0 along c, with a harmonic mean of 21.4.", "The remaining notes are on the crystal's structure and ground state.", "The crystal's relaxation moved far from the starting structure."]}, "run_times": {"this_property": ["r²SCAN single point with band energies (9 atoms, 375 k-points, bands at 78 k-points): 13 s on 4 vCPUs (Intel Xeon).", "r²SCAN single point with band energies, 8 runs (9 atoms, 375 k-points): from 8 s (bands at 134 k-points) to 29 s (bands at 2,112 k-points) on 16 vCPUs (Intel Xeon), summing to 99 s.", "BoltzTraP2, band interpolation and Boltzmann transport, 5 runs (9 atoms, 5 bands): from 7 s (78 irreducible k-points) to 32 s (2,112 irreducible k-points) on 4 vCPUs (Intel Xeon), summing to 61 s.", "Together these used 31 vCPU-minutes."]}}